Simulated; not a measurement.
{"step": "C• + HF → C–F + H", "site": "a dangling bond on C, backed by three Si", "place": "0.8 Å into the 4H-SiC from interface 2, the C face, (000-1), of 4H-SiC under SiO₂", "stack": "SiO₂ on the polar faces of 4H-SiC", "series": ["a molecule that passivates one dangling bond and frees an H atom (at H184, a dangling bond on C, backed by three Si) in a stack of SiO₂ on the polar faces of 4H-SiC, by the molecule", "the step X• + HF → X–F + H (X is the site's own atom), at the dangling bonds in a stack of SiO₂ on the polar faces of 4H-SiC"], "model": "The clean cell has 282 atoms and is 11.1 × 11.1 Å in the plane. It repeats 15 Å of 4H-SiC and 11 Å of amorphous SiO₂, with no vacuum. In the plane the 4H-SiC has r²SCAN's lattice constant (a = 3.078 Å). The film is one small, fully bonded network of about 2.2 g/cm³, which stands in for the glass. Interface 1 has 11 Si–O bonds to the film, with one C adatom on three Si. Interface 2 has eight C–Si and three C–O bonds to the film. The cell is one of 48 networks that were annealed by switching bonds under a model of springs, with eight H atoms on chosen sorts of site. The learned potential PET-MAD relaxed the lowest, and r²SCAN chose among eight for a low energy, a clean gap, a small field in the channel and a usual density. The cell was aged until 47 anneals and pushes with PET-MAD proposed nothing that r²SCAN put 0.01 eV lower. r²SCAN then relaxed its atoms and its period. A real interface has many local structures, and this is only one.", "method": "Plane-wave PAW DFT in our DFT code, with waves that fade out about a cutoff of 510 eV and end at 561, the one k-point (¼, ¼, ¼) and 0.01 eV of Gaussian smearing. A model of springs sketched routes for this step, with its possible partners and the sides from which they meet. PET-MAD and another learned potential followed those, and proposed 2 routes. The meta-GGA r²SCAN took a single point at each one's top, and relaxed the ends of each, with all atoms free in a fixed lattice. It ran a climbing-image nudged elastic band of five inner images on 2 of them, and the one with about the lowest top is given, with a preference for the named bonds and for low ends. The screened hybrid HSE06 then relaxed that route's ends and band again. The values in the double range-separated hybrid HISS and the long-range corrected hybrid LC-ωPBE are single points on HSE06's structures. The values in r²SCAN+rVV10 and the GGA RPBE are single points on r²SCAN's structures. The periodic images of each stage's fitted dipole are removed by this study's own model of layered dielectrics. Every functional's start, top and end were solved with a search for lower electronic states. This is one step at one site of one model, and another mechanism can be lower. The energies have no vibrations, tunnelling or temperature.", "known_errors": "Against 10 measured activation energies of H₂'s reaction with dangling bonds and of the H's loss, with zero-point terms, HSE06 was 0.35 eV off on average (16% of their size). That missed our marks, but beat predicting no change between like cases. The others' mean misses were: HISS 0.36 eV (17%), r²SCAN 0.39 eV (18%). At the Si and Ge of a channel, its barriers counted from H₂ in the gas were on average 0.33 eV too low (21%), and its energies to free an H atom 0.48 eV too high (18%). Some of the measured barriers count from H₂ dissolved in the oxide, which could move that first error by 0.1 eV (6%) either way. Those are all in Si, SiGe, SiC or SiO₂, and no other material's, passivant's or step's energy was checked. In 162 cases drawn at random, a wider search from another seed found a top over 0.1 eV lower in r²SCAN for 11, by up to 1.05 eV (65% of its barrier). In 124 cases, VASP's r²SCAN barrier on the same structures differed by 0.01 eV on average (0.9%). A site alone was relaxed once from the clean stack's structure, with no search for lower forms. ", "conventions": "The reaction energy is the end's less the start's. Each is this route's own local minimum, with the reactants or the products side by side, and their lowest form can lie well under it. Atoms keep their numbers in the clean stack, but for added ones and the site's own H, which follow those, and z runs across the layers. Each near atom is given in one periodic image, so a bond may cross the cell's edge. An IAO charge is an atom's charge in our DFT code's intrinsic atomic orbitals.", "bonds_in_HSE06": {"broken": ["F283–H284"], "formed": ["C9–F283"]}, "barrier_eV": {"HSE06": 3.4, "HISS": 3.62, "LC-ωPBE": 3.59, "r²SCAN": 3.18, "r²SCAN+rVV10": 3.12, "RPBE": 3.35}, "reverse_barrier_eV": {"HSE06": 0.83, "HISS": 1.0, "LC-ωPBE": 1.09, "r²SCAN": 0.6, "r²SCAN+rVV10": 0.6, "RPBE": 0.63}, "reaction_energy_eV": {"HSE06": 2.57, "HISS": 2.62, "LC-ωPBE": 2.5, "r²SCAN": 2.58, "r²SCAN+rVV10": 2.52, "RPBE": 2.72}, "eV over the neutral dangling bond alone and HF in the gas": {"start": {"HSE06": -0.16, "HISS": -0.19, "LC-ωPBE": -0.13, "r²SCAN": -0.3, "r²SCAN+rVV10": -0.45, "RPBE": 0.07}, "top": {"HSE06": 3.24, "HISS": 3.42, "LC-ωPBE": 3.46, "r²SCAN": 2.88, "r²SCAN+rVV10": 2.67, "RPBE": 3.42}, "end": {"HSE06": 2.42, "HISS": 2.43, "LC-ωPBE": 2.37, "r²SCAN": 2.28, "r²SCAN+rVV10": 2.07, "RPBE": 2.79}}, "eV over the neutral passivated site alone and a free H atom": {"start": {"HSE06": -2.52, "HISS": -2.59, "LC-ωPBE": -2.45, "r²SCAN": -2.64, "r²SCAN+rVV10": -2.67, "RPBE": -2.58}, "top": {"HSE06": 0.87, "HISS": 1.03, "LC-ωPBE": 1.13, "r²SCAN": 0.53, "r²SCAN+rVV10": 0.45, "RPBE": 0.77}, "end": {"HSE06": 0.05, "HISS": 0.03, "LC-ωPBE": 0.04, "r²SCAN": -0.07, "r²SCAN+rVV10": -0.15, "RPBE": 0.14}}, "reaction_energy_between_the_separated_parts_eV": {"HSE06": 2.37, "HISS": 2.39, "LC-ωPBE": 2.32, "r²SCAN": 2.35, "r²SCAN+rVV10": 2.22, "RPBE": 2.65}, "agreement_of_the_functionals": {"spread_of_the_barrier": "0.50 eV, or 15% of HSE06's barrier", "all_give_the_reaction_energy_one_sign": true}, "paths": {"HSE06": {"distance_along_it_angstrom": [0.0, 1.07, 2.08, 3.07, 4.18, 5.14, 6.6], "uncorrected_energy_eV": [0.0, 0.12, 0.06, 0.21, 0.66, 3.4, 2.57], "lengths_angstrom": {"C9–F283": [4.62, 4.51, 4.24, 3.51, 2.57, 1.65, 1.43], "F283–H284": [0.93, 0.92, 0.93, 0.94, 0.93, 1.39, 2.99]}}, "r²SCAN": {"distance_along_it_angstrom": [0.0, 1.2, 2.15, 3.03, 4.18, 5.03, 6.4], "uncorrected_energy_eV": [0.0, 0.11, 0.07, 0.19, 0.68, 3.18, 2.58], "lengths_angstrom": {"C9–F283": [4.64, 4.37, 4.13, 3.47, 2.52, 1.67, 1.45], "F283–H284": [0.94, 0.92, 0.93, 0.94, 0.93, 1.44, 2.96]}}}, "hydrogen's_vibrations_in_r²SCAN": {"moving_atoms_with_all_others_held": ["H284"], "harmonic_modes_per_cm": {"start": [541, 667, 3614], "top": ["900i", 374, 565], "end": [167, 196, 263]}, "zero_point_energy_to_add_eV": {"barrier": {"H": -0.241, "D": -0.17}, "reverse_barrier": {"H": 0.019, "D": 0.014}, "reaction_energy": {"H": -0.26, "D": -0.184}}}, "rates": {"about": "Estimates as (kT/h) exp(−barrier/kT), with any zero-point term above, and with no entropy or tunnelling. They are for atoms that already lie as at that end, so the supply of a reactant isn't in them. A barrier under 0.15 eV has none, nor has a path with no top between its ends, or an end that is held or that lies over a dip. The isotope ratio is from the harmonic partition functions of the modes above. An error of 0.1 eV is a factor of 18 at 125 °C, and of 6 at 400 °C.", "forward at 125 °C": {"log10_per_second": {"HSE06": -27.1, "HISS": -29.9, "LC-ωPBE": -29.5, "r²SCAN": -24.3, "r²SCAN+rVV10": -23.5, "RPBE": -26.4}, "spread_in_decades": 6.4, "rate_over_that_with_D_for_every_moving_H": 7.2}, "forward at 400 °C": {"log10_per_second": {"HSE06": -10.5, "HISS": -12.2, "LC-ωPBE": -11.9, "r²SCAN": -8.9, "r²SCAN+rVV10": -8.4, "RPBE": -10.1}, "spread_in_decades": 3.8, "rate_over_that_with_D_for_every_moving_H": 3.2}, "reverse at 125 °C": {"log10_per_second": {"HSE06": 2.2, "HISS": 0.0, "LC-ωPBE": -1.1, "r²SCAN": 5.1, "r²SCAN+rVV10": 5.1, "RPBE": 4.7}, "spread_in_decades": 6.2, "rate_over_that_with_D_for_every_moving_H": 1.3}, "reverse at 400 °C": {"log10_per_second": {"HSE06": 6.8, "HISS": 5.5, "LC-ωPBE": 4.8, "r²SCAN": 8.5, "r²SCAN+rVV10": 8.5, "RPBE": 8.3}, "spread_in_decades": 3.7, "rate_over_that_with_D_for_every_moving_H": 1.4}}, "electrons_in_HSE06": {"gap of 4H-SiC, eV": 3.13, "start": {"iao_charges": {"F283": -0.52, "H284": 0.47, "C9": -0.82}, "hirshfeld_spins": {"C9": 0.61}, "localised orbitals over the valence edge of 4H-SiC": [{"eV": 2.41, "spin": "down", "filling": 0.0, "largest_shares": {"C9": 0.56}}]}, "top": {"iao_charges": {"F283": -0.34, "H284": 0.13, "C9": -0.62}, "hirshfeld_spins": {"H284": 0.5, "C9": 0.2}, "localised orbitals over the valence edge of 4H-SiC": [{"eV": 0.79, "spin": "up", "filling": 1.0, "largest_shares": {"H284": 0.52, "C9": 0.2}}, {"eV": 3.56, "spin": "down", "filling": 0.0, "largest_shares": {"C9": 0.28, "H284": 0.14, "F283": 0.08, "Si23": 0.04}}]}, "end": {"iao_charges": {"F283": -0.3, "H284": 0.01, "C9": -0.5}, "hirshfeld_spins": {"H284": 0.86}, "localised orbitals over the valence edge of 4H-SiC": [{"eV": -1.1, "spin": "up", "filling": 1.0, "largest_shares": {"H284": 0.4}}]}}, "ends_in_HSE06": {"start": [{"atom": "F283", "bonds_angstrom": {"H284": 0.933}}, {"atom": "H284", "bonds_angstrom": {"F283": 0.933}}, {"atom": "C9", "bonds_angstrom": {"Si22": 1.837, "Si23": 1.838, "Si25": 1.839}, "bond_angles_degrees": [112.7, 115.5, 117.3]}], "end": [{"atom": "F283", "bonds_angstrom": {"C9": 1.425}}, {"atom": "H284", "bonds_angstrom": {}}, {"atom": "C9", "bonds_angstrom": {"F283": 1.425, "Si25": 1.878, "Si22": 1.881, "Si23": 1.894}, "bond_angles_degrees": [101.3, 106.3, 110.4, 111.7, 112.6, 113.8]}]}, "near_atoms_in_HSE06_angstrom": {"start": {"H284": [0.35, 0.22, -2.19], "F283": [0.05, -0.3, -1.48], "O242": [2.33, 0.28, 0.27], "O249": [-1.44, 1.79, 0.5], "O255": [-2.44, -0.51, 0.38], "Si201": [2.24, -1.06, 1.2], "O258": [0.88, -2.03, 1.5], "O263": [-1.32, -2.65, 0.0], "C9": [-0.33, 0.32, 3.07], "Si195": [-2.84, 0.97, 0.76], "O240": [0.83, -3.29, -1.65], "Si22": [-0.76, -1.41, 3.49], "Si25": [1.4, 0.75, 3.52], "C6": [0.61, -2.52, 2.87], "O276": [0.67, 1.0, -3.73], "C13": [2.67, -0.52, 2.93], "Si23": [-1.63, 1.57, 3.43], "C5": [-2.42, -1.94, 2.79], "C14": [1.84, 2.5, 2.94], "C7": [-3.29, 1.06, 2.65], "O270": [3.23, 0.64, -3.2], "O274": [-1.05, -0.72, -4.48], "Si188": [-0.67, 0.84, -4.65], "Si203": [2.16, 0.87, -4.38], "C37": [-0.76, -1.43, 5.39], "C40": [1.39, 0.79, 5.41], "C38": [-1.62, 1.54, 5.34]}, "top, those over 0.1 Å from the start": {"H284": [0.0, 0.0, 0.0], "F283": [-0.03, 0.15, 1.38], "O242": [2.43, 0.24, 0.23], "O249": [-1.56, 1.85, 0.41], "O258": [1.05, -2.22, 1.5]}, "end, those over 0.1 Å from the start": {"H284": [-0.12, -0.26, -1.4], "F283": [-0.06, 0.23, 1.55], "O249": [-1.55, 1.86, 0.41], "O258": [1.0, -2.17, 1.51], "C9": [-0.28, 0.3, 2.96]}}, "other_routes_in_r²SCAN": ["Its top lies 0.00 eV over the given one's."], "run_times": ["r²SCAN relaxation in our DFT code (282 atoms): 48 s on 16 vCPUs (AMD EPYC).", "r²SCAN single point with a search for lower states in our DFT code, 6 runs (281 to 283 atoms): 100 to 200 s each on 16 vCPUs (AMD EPYC, Intel Xeon).", "sketches of the reaction's routes from a model of springs: 3 s on 2 vCPUs (AMD EPYC).", "searches for saddles and their ends with a learned potential, and not DFT (283 atoms): 45 s on one shared H100.", "r²SCAN single point in our DFT code, 2 runs (283 atoms): 53 to 56 s each on 16 vCPUs (AMD EPYC).", "r²SCAN relaxation of a reaction's end in our DFT code, 6 runs (281 to 283 atoms): 47 to 140 s each on 16 vCPUs (AMD EPYC, Intel Xeon).", "search of the reaction's routes with the learned potential PET-MAD (283 atoms): 1,178 s on 16 vCPUs (Intel Xeon).", "r²SCAN elastic band in our DFT code, 2 runs (283 atoms): 1,598 to 2,249 s each on 16 vCPUs (AMD EPYC).", "HSE06 relaxation in our DFT code (282 atoms): 221 s on 16 vCPUs (AMD EPYC).", "HSE06 single point with a search for lower states in our DFT code, 2 runs (281 to 282 atoms): 29 s each on one H200.", "HSE06 relaxation of a reaction's end in our DFT code, 3 runs (282 to 283 atoms): 248 to 1,498 s each on 16 vCPUs (AMD EPYC, Intel Xeon).", "HSE06 elastic band in our DFT code (283 atoms): 3,797 s on 32 vCPUs (AMD EPYC).", "HSE06 single point with a search for lower states in our DFT code, 4 runs (282 to 283 atoms): 468 to 945 s each on 32 vCPUs (AMD EPYC, AMD EPYC 9755, Intel Xeon).", "HSE06 relaxation of a reaction's end in our DFT code (281 atoms): 26 s on one H200.", "HISS single point with a search for lower states in our DFT code, 4 runs (282 to 283 atoms): 607 to 1,740 s each on 32 vCPUs (AMD EPYC, AMD EPYC 9755, Intel Xeon).", "HISS single point with a search for lower states in our DFT code, 2 runs (281 to 282 atoms): 53 to 66 s each on one H200.", "RPBE single point with a search for lower states in our DFT code, 6 runs (281 to 283 atoms): 61 to 170 s each on 16 vCPUs (AMD EPYC, Intel Xeon).", "r²SCAN+rVV10 single point with a search for lower states in our DFT code, 6 runs (281 to 283 atoms): 80 to 215 s each on 16 vCPUs (AMD EPYC, Intel Xeon).", "LC-ωPBE single point with a search for lower states in our DFT code, 4 runs (282 to 283 atoms): 1,915 to 3,422 s each on 32 vCPUs (AMD EPYC 9755, Intel Xeon).", "LC-ωPBE single point with a search for lower states in our DFT code, 2 runs (281 to 282 atoms): 68 to 69 s each on one H200.", "r²SCAN displacements of hydrogen in our DFT code, 3 runs (283 atoms): 202 to 389 s each on 16 vCPUs (AMD EPYC, Intel Xeon)."]}